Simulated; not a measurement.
{"title": "Selective deposition: a molecule's loss from a full layer of BuCCH [1-hexyne] on amorphous HfO₂ with 6.7 OH per nm², by heat", "notation": "A star marks what is bound to the surface. Where an atom or a bond is called the face's, it may be the layer's.", "scope": "Only a few sorts of loss were searched, and “the by-product” is whatever leaves the layer. The molecule's going back as it came isn't among them. A step that takes a proton of the face's was tried only for a molecule with one nearby. No other isomer of what leaves was searched.", "series": [{"series": "Selective deposition: a molecule's loss from a layer of BuCCH [1-hexyne] on each surface, by heat", "what_changes": "the surface"}, {"series": "Selective deposition: a molecule's loss from a layer of each inhibitor on amorphous HfO₂ with 6.7 OH per nm², by heat", "what_changes": "the inhibitor"}], "method": {"slab": "The slab was cut from a glass that the learned potential PET-MAD-S 1.6 quenched from the melt, and that r²SCAN+rVV10 relaxed to zero stress. Its lower part is held, and carries three split water molecules. That potential placed the water, and annealed the slab, and r²SCAN+rVV10 then chose among several forms. It carries a layer of C₆H₉ from BuCCH, held by C–Hf bonds, in place of some of the face's OH (BuCCH + OH* → C₆H₉* + H₂O), with 6 in the cell, or 5.0 per nm². Learned potentials proposed that packing, and it's full by our own criterion. For each sort of loss up to three molecules were tried, from the half that the potential finds better held (or the nearest pairs, for a disulfide), and the easiest is given. A weaker one may go sooner, and the last ones later. For this record DFT relaxed all but the 49 held atoms of the slab's 183 (Hf₂₈C₃₆H₆₂O₅₇), in a periodic cell of 11.05 by 10.82 Å at 92° (1.19 nm²) that is 35 Å high.", "dft": "Plane-wave PAW DFT, with a cutoff of 540 eV (around which the plane waves fade out), the Γ point alone, Gaussian smearing of 0.01 eV and a dipole correction. Each gas is one molecule in a box, at the same cutoff. Structures were converged on r²SCAN+rVV10's own forces, to 0.03 eV/Å unless a doubt says otherwise, by our optimiser, in which a learned potential only chooses the next point. Each energy is then a single point with a search for lower electronic states, magnetic ones included. The values in HSE06-D3(BJ), optB88-vdW, rev-vdW-DF2 and ωB97M-V are such single points on r²SCAN+rVV10's structures, and not those methods' own minima or saddles.", "search_for_reactions": "The sorts of reaction were chosen by rule, from the molecule's groups and the face's sites. Each was searched with the potential PET-MAD (PET-MAD-S 1.6, learned from r²SCAN without spin), with D3(BJ) added, from many conformers at a few sites of each kind, by climbing from half-made bonds and by driving them. DFT followed the likeliest paths of the likeliest sorts, going by their tops and by how firmly their products are held. A product is its own path's, and a lower one may lie at another site. A saddle has a negative curvature in DFT, and was followed down on both sides. No barrier was searched for between the layer and a path's own start. A lower path, or another reaction altogether, may exist.", "warnings": "The optimiser's points go through the program's interface for dynamics, which can warn of a trajectory's energy whenever the search jumps to an unrelated structure. A real change of electronic state at a given structure shows against its single point, and is then listed as a doubt.", "states": "All of these are r²SCAN+rVV10's, unless a key names another method. An atom's number is its place in the cell, and a bonded neighbour is any atom within about 1.3 times the sum of the covalent radii, which at a saddle can be a mere contact. Energies count from the surface before the step, with any arriving gas far away. An imaginary wavenumber is from DFT's curvature along a direction that the optimiser's model gave, so its size is a lower limit. A slab's gap and edges are those of the whole thin slab at its k-points, surface states and underside included, so they aren't the material's own. Where a molecule has no bound empty level, its LUMO is a state of its box. The dipole is the whole cell's, and is positive where its positive end is on top. Lists of vibrations hold the other atoms still, and so can give a smaller imaginary one. Positions are those of the molecule and the atoms that hold it, with the vacuum along +z."}, "known_errors": ["This method's transition states missed our check against measurements: r²SCAN+rVV10 put 18 of 19, mostly of small molecules on silicon and metals, lower against the gas than experiments do, and was off by 0.38 eV on average (76% of their mean size, or 3.7 decades in a rate at 250 °C), and rev-vdW-DF2 by 0.30 eV (59%). A second check judged r²SCAN+rVV10's mean errors by pass marks that we fixed beforehand. Its measurements are mostly of small molecules, and its desorptions mostly of weakly bound ones, near 200 K. The 55 free-energy barriers to desorption from metals were 22% off, mostly too high, which passes, but is no better than guessing one value for all (rev-vdW-DF2 was 30% off, mostly too low, and misses). Without Au and Ag r²SCAN+rVV10's error is 32%, which would miss. The 31 on bare oxides and graphite were 18% off, which passes (rev-vdW-DF2 was 29% off, and misses). The 20 prefactors of desorption were 1.5 decades off, mostly too high, which only just passes, but is no better than guessing one value for all. The 16 free-energy barriers to a first reaction on metals were 26% off, mostly too low, which misses (rev-vdW-DF2 was 26% off, mostly too low, and misses). The 14 free-energy barriers to a layer's decomposition on metals were 51% off, mostly too high, which misses, and is no better than guessing one value for all (rev-vdW-DF2 was 50% off, and misses). The worst was four times too high, in a perfect layer that left its fragments no free site, and 3 more layers gave no value. The 10 chances that a precursor reacts at a collision were 4.2 decades off, too high in 8, which misses, and is no better than guessing one value for all (rev-vdW-DF2 was 4.0 decades off, too high in 8, and misses). About half of those references are our estimates from the dose that saturates a face, whereas the calculation is for its best site. The 12 chances that H₂ or CH₄ reacts at a collision with a metal were 1.6 decades off, too high in 12, which passes (rev-vdW-DF2 was 1.0 decades off, too high in 10, and passes). The 43 full layers' densities were 27% off, which misses. On metals the outcome was right for 42 of 43 molecules that react on heating, and 18 of 27 that leave whole, which misses. Another 5 of its slowest cases hadn't ended. No rate was checked for a precursor of Mo, Ru or Hf, on a native oxide, or for any precursor on a layer.", "Outside the rates, energies are electronic ones, extrapolated to no smearing, with no zero-point, thermal or entropy terms and no spin–orbit coupling. They hold for this slab and coverage, and the slab's size wasn't varied for this case.", "The layer is one small, perfect patch, and its neighbours' rearranging adds noise to every energy. A molecule beside a gap, a step or an earlier loss may go much sooner. One that has made further bonds to the face or to its neighbours, which this layer leaves out, may go much later.", "These are calculated steps on ideal slabs, and no forecast of whether or where a film grows, even where the methods agree. A rule that we built on such steps called 22 of 50 published cases of selective deposition rightly (44%), where always saying “no selectivity” gets 25."], "doubts": ["This is one patch of 1.2 nm² of one glass, whose sites differ from each other and from other patches'.", "Some of these results are doubtful; see the notes after them."], "reactions": [{"sort": "leaving with a proton of the face's", "equation": "C₆H₉* + H* → BuCCH", "reacting_bonds": {"where_the_path's_search_began": "with the proton of an OH bonded to two Hf, for the second molecule that was tried", "bonds_to_form": ["H92–C109"], "bonds_to_break": ["O70–H92"], "bonds_free_to_break_or_stay": ["C109–Hf71"]}, "outcome": "One saddle was found on the path.", "reference": "Its energies count from another form of the surface, 0.06 eV below the prepared one in r²SCAN+rVV10.", "values": [{"quantity": "energy of the highest saddle, from the surface before it", "eV": {"r²SCAN+rVV10": 0.72, "HSE06-D3(BJ)": 0.8, "optB88-vdW": 0.61, "rev-vdW-DF2": 0.6, "ωB97M-V": 0.95}, "agreement": "The slab's 5 methods with dispersion agree on the sign, and span 0.35 eV, or 49% of r²SCAN+rVV10's value."}, {"quantity": "reaction energy with all the products on the surface, from the surface before it", "eV": {"r²SCAN+rVV10": 0.04, "HSE06-D3(BJ)": 0.05, "optB88-vdW": -0.16, "rev-vdW-DF2": -0.13, "ωB97M-V": 0.05}, "agreement": "The slab's 5 methods with dispersion disagree on the sign, and span 0.21 eV, about a value near zero."}, {"quantity": "reaction energy with the by-product in the gas, from the surface before it", "eV": {"r²SCAN+rVV10": 0.56, "HSE06-D3(BJ)": 0.62, "optB88-vdW": 0.59, "rev-vdW-DF2": 0.34, "ωB97M-V": 0.65}, "agreement": "The slab's 5 methods with dispersion agree on the sign, and span 0.31 eV, or 55% of r²SCAN+rVV10's value."}, {"quantity": "desorption energy of the by-product, which includes the surface's relaxation afterwards, with no barrier searched for", "eV": {"r²SCAN+rVV10": 0.52, "HSE06-D3(BJ)": 0.57, "optB88-vdW": 0.75, "rev-vdW-DF2": 0.46, "ωB97M-V": 0.6}, "agreement": "The slab's 5 methods with dispersion agree on the sign, and span 0.29 eV, or 56% of r²SCAN+rVV10's value."}], "notes": ["The path was built on another form of the surface, to which the potential relaxed it. In DFT that lies 0.06 eV below the prepared one, whose place it takes as the reference."], "states": [{"state": "the path's start", "is": "a minimum", "energy_eV": 0.37, "lengths_Å": {"H92–C109": 1.95, "O70–H92": 0.99, "C109–Hf71": 2.31}}, {"state": "the saddle", "is": "a saddle", "energy_eV": 0.72, "lengths_Å": {"H92–C109": 1.29, "O70–H92": 1.27, "C109–Hf71": 2.57}, "angles_deg": {"O70–H92–C109": 159, "Hf71–C109–H92": 58}, "imaginary_wavenumber_per_cm": 658, "bonded_neighbours_Å": {"O70": "Hf55 2.00, Hf71 2.04", "Hf71": "O56 1.99, O70 2.04, O79 2.05, O61 2.10, O67 2.20, H92 2.17, C109 2.57", "H92": "C109 1.29, Hf71 2.17", "C109": "C110 1.22, H92 1.29, Hf71 2.57"}, "bader_charges_e": {"O70": -1.27, "Hf71": 2.68, "H92": 0.45, "C109": -0.09}, "gap_eV": {"r²SCAN+rVV10": 3.48, "HSE06-D3(BJ)": 4.34}, "dipole_e_Å": 0.91}, {"state": "the path's end", "is": "a minimum", "energy_eV": 0.04, "lengths_Å": {"H92–C109": 1.07, "O70–H92": 2.13, "C109–Hf71": 3.78}, "bonded_neighbours_Å": {"O70": "Hf71 1.94, Hf55 1.99", "Hf71": "O70 1.94, O56 1.97, O61 2.07, O79 2.08, O67 2.20", "H92": "C109 1.07", "C109": "H92 1.07, C110 1.20"}, "bader_charges_e": {"O70": -1.3, "Hf71": 2.66, "H92": 0.21, "C109": 0.03}, "gap_eV": {"r²SCAN+rVV10": 3.38, "HSE06-D3(BJ)": 4.24}, "dipole_e_Å": 0.88}, {"state": "the surface after the step", "is": "a minimum", "bonded_neighbours_Å": {"O70": "Hf71 1.94, Hf55 1.99", "Hf71": "O70 1.94, O56 1.98, O61 2.08, O79 2.08, O67 2.19"}, "bader_charges_e": {"O70": -1.3, "Hf71": 2.66}, "gap_eV": {"r²SCAN+rVV10": 3.32, "HSE06-D3(BJ)": 4.18}, "band_edges_from_the_vacuum_eV": {"r²SCAN+rVV10": {"highest_filled": -4.98, "lowest_empty": -1.66}, "HSE06-D3(BJ)": {"highest_filled": -5.49, "lowest_empty": -1.31}}, "dipole_e_Å": 0.7}, {"state": "the leaving gas", "is": "a molecule of C₆H₁₀", "lengths_Å": {"H92–C109": 1.06}, "bonded_neighbours_Å": {"H92": "C109 1.06", "C109": "H92 1.06, C110 1.20"}, "bader_charges_e": {"H92": 0.14, "C109": 0.06}, "homo_lumo_gap_eV": {"r²SCAN+rVV10": 6.47, "HSE06-D3(BJ)": 6.8}}], "vibrations_at_its_top": {"method": "r²SCAN+rVV10, harmonic, with imaginary wavenumbers written as negative", "moving_atoms": "C6H10HfO", "zero_point_energy_less_the_reactants_eV": -0.14, "wavenumbers_per_cm": [3096, 3091, 3063, 3039, 3028, 3019, 3016, 2998, 2985, 2162, 1498, 1489, 1485, 1475, 1449, 1400, 1397, 1377, 1345, 1324, 1307, 1259, 1231, 1122, 1118, 1080, 1066, 991, 924, 913, 898, 780, 727, 723, 589, 523, 399, 368, 291, 265, 245, 219, 199, 193, 180, 169, 151, 134, 109, 99, 79, 66, 53, -651]}, "positions_Å": {"the saddle": "Hf55 4.25 4.98 17.04; O56 6.77 6.88 13.45; O61 8.27 4.76 14.82; O67 7.89 8.74 14.86; O70 5.92 5.91 16.42; Hf71 7.46 6.63 15.30; O79 9.48 6.84 15.61; H92 6.37 6.84 17.16; C109 7.16 7.77 17.58; C110 7.29 8.22 18.71; C111 7.42 8.61 20.10; C112 7.98 10.00 20.40; C113 8.11 10.18 21.91; C114 8.65 11.55 22.32; H115 8.07 7.87 20.59; H116 6.44 8.50 20.58; H117 8.96 10.11 19.92; H118 7.33 10.77 19.98; H119 8.76 9.40 22.31; H120 7.13 10.02 22.37; H121 7.99 12.34 21.98; H122 9.63 11.73 21.88; H123 8.75 11.63 23.40", "the surface after the step": "Hf55 4.40 5.15 17.01; O56 6.74 6.88 13.41; O61 8.30 4.72 14.80; O67 7.84 8.69 14.92; O70 6.04 6.16 16.52; Hf71 7.44 6.56 15.23; O79 9.47 6.82 15.65"}}], "rates": {"about": "Rates are by transition-state theory, from each named method's energies on r²SCAN+rVV10's structures, with a value for each temperature. The spread is the range of the methods' logarithms. rev-vdW-DF2 and optB88-vdW are close kin, so their agreement shows little. Gases are ideal, with their translation, rigid rotation, symmetry number and spin. Calculated vibrations are r²SCAN+rVV10's harmonic ones, of the whole molecule and of the surface's light atoms that it engages. A small imaginary one counts as real, and any under 50 cm⁻¹ is raised to that. Every site is taken to cover 0.2 nm², to match the calculated one, to ignore its neighbours and to trap each molecule that strikes it while it's empty. Desorption follows from that by detailed balance. “At once” marks a constant over kT/h, about 10¹³ s⁻¹, where this theory fails and no spread is given. A reaction's rate is how fast an unreacted site is converted for good, if that were its only reaction. A layer's group that leaves as a molecule counts as lost only once it's in the gas. Tunnelling, other conformers and a weakly bound molecule's free gliding are left out, so the spread isn't the whole error. These are single steps on an ideal face, and not rates of growth.", "celsius": [150, 250, 350, 450], "reactions": [{"equation": "C₆H₉* + H* → BuCCH", "vibrations": "calculated", "over_its_transition_state": {"log10_prefactor_per_second_at_250_C": 13.6, "arrhenius_activation_energy_eV_at_250_C": {"r²SCAN+rVV10": 0.62, "rev-vdW-DF2": 0.5, "optB88-vdW": 0.51, "HSE06-D3(BJ)": 0.69, "ωB97M-V": 0.84}, "log10_rate_constant_per_second": {"r²SCAN+rVV10": [6.2, 7.6, 8.6, 9.3], "rev-vdW-DF2": [7.6, 8.8, 9.5, 10.1], "optB88-vdW": [7.6, 8.7, 9.5, 10.1], "HSE06-D3(BJ)": [5.3, 6.9, 8.0, 8.8], "ωB97M-V": [3.6, 5.5, 6.8, 7.7], "spread": [4.0, 3.3, 2.7, 2.4]}}, "log10_reverse_rate_constant_per_second": {"r²SCAN+rVV10": [5.3, 6.6, 7.5, 8.1], "rev-vdW-DF2": [4.7, 6.1, 7.0, 7.7], "optB88-vdW": [4.2, 5.7, 6.7, 7.5], "HSE06-D3(BJ)": [4.6, 6.0, 7.0, 7.7], "ωB97M-V": [2.7, 4.5, 5.7, 6.6], "spread": [2.6, 2.1, 1.8, 1.5]}, "desorption_of_its_by_product": {"log10_rate_constant_per_second": {"r²SCAN+rVV10": [12.3, "at once", "at once", "at once"], "rev-vdW-DF2": ["at once", "at once", "at once", "at once"], "optB88-vdW": [9.6, 11.1, 12.1, 12.7], "HSE06-D3(BJ)": [11.7, 12.8, "at once", "at once"], "ωB97M-V": [11.3, 12.5, "at once", "at once"]}}, "log10_rate_per_site_per_second": {"r²SCAN+rVV10": [6.2, 7.6, 8.6, 9.3], "rev-vdW-DF2": [7.6, 8.8, 9.5, 10.1], "optB88-vdW": [7.6, 8.7, 9.5, 10.1], "HSE06-D3(BJ)": [5.3, 6.9, 8.0, 8.8], "ωB97M-V": [3.6, 5.5, 6.8, 7.7], "spread": [4.0, 3.3, 2.7, 2.4]}}]}, "notes_on_the_results": {"doubts": ["The step C₆H₉* + H* → BuCCH uses up a cell's 2 remaining acidic H, so by itself it can take at most 2 of its 6 molecules, and only thins the layer.", "The layer is crowded, in that its weakest molecule gains 0.5 eV less than a lone one in r²SCAN+rVV10. Any one molecule's loss can relieve that, so a fast loss may only thin the layer."]}, "run_times": ["r²SCAN+rVV10 relaxation, with the learned potential PET-MAD choosing the steps, 3 runs (167 to 183 atoms): 182 to 373 s each on 16 vCPUs (AMD EPYC, Intel Xeon).", "r²SCAN+rVV10 single point, with a search for lower electronic states, 7 runs (167 to 183 atoms): 251 to 566 s each on 16 vCPUs (AMD EPYC, Intel Xeon).", "search for the step's paths with the learned potential PET-MAD and D3(BJ) (183 atoms): 4,642 s on 32 vCPUs (Intel Xeon).", "r²SCAN+rVV10 search for saddles and their ends in the DFT code, with the learned potential PET-MAD choosing the steps (183 atoms): 1,076 s on 16 vCPUs (AMD EPYC).", "r²SCAN+rVV10 relaxation of a molecule in the DFT code, with the learned potential PET-MAD choosing the steps (16 atoms): 47 s on 8 vCPUs (Intel Xeon).", "r²SCAN+rVV10 single point of a molecule in the DFT code, with a search for lower electronic states (16 atoms): 85 s on 8 vCPUs (Intel Xeon).", "rev-vdW-DF2 single point of a molecule in the DFT code, with a search for lower electronic states (16 atoms): 58 s on 8 vCPUs (Intel Xeon).", "optB88-vdW single point of a molecule in the DFT code, with a search for lower electronic states (16 atoms): 55 s on 8 vCPUs (Intel Xeon).", "HSE06-D3(BJ) single point of a molecule in the DFT code, with a search for lower electronic states (16 atoms): 76 s on 8 vCPUs (Intel Xeon).", "ωB97M-V single point of a molecule in the DFT code, with a search for lower electronic states (16 atoms): 192 s on 8 vCPUs (Intel Xeon).", "rev-vdW-DF2 single point, with a search for lower electronic states (183 atoms): 71 s on 16 vCPUs (AMD EPYC).", "optB88-vdW single point, with a search for lower electronic states (183 atoms): 140 s on 16 vCPUs (Intel Xeon).", "HSE06-D3(BJ) single point, with a search for lower electronic states (183 atoms): 625 s on 16 vCPUs (AMD EPYC).", "ωB97M-V single point, with a search for lower electronic states (183 atoms): 6,050 s on 16 vCPUs (Intel Xeon).", "rev-vdW-DF2 single points on 3 structures in the DFT code, with a search for lower electronic states (183 atoms): 596 s on 16 vCPUs (Intel Xeon).", "optB88-vdW single points on 3 structures in the DFT code, with a search for lower electronic states (183 atoms): 186 s on 16 vCPUs (AMD EPYC).", "HSE06-D3(BJ) single points on 3 structures in the DFT code, with a search for lower electronic states (183 atoms): 6,601 s on 16 vCPUs (Intel Xeon).", "ωB97M-V single points on 3 structures in the DFT code, with a search for lower electronic states (183 atoms): 7,599 s on 16 vCPUs (AMD EPYC).", "r²SCAN+rVV10 force constants by finite differences in the DFT code, 9 runs (167 to 183 atoms): 147 to 2,937 s each on 16 vCPUs (AMD EPYC, Intel Xeon).", "r²SCAN+rVV10 force constants by finite differences in the DFT code (16 atoms): 1,340 s on 8 vCPUs (Intel Xeon)."]}